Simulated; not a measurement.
{"formula": "RbSbBrF3", "space_group": "P-1", "property": "point defect", "of": {"defect": "Ni on Sb's site"}, "method": {"name": "r²SCAN supercell at one k-point, searched from several starting structures in PBEsol, corrected for its size, and set against HSE06's band edges", "program": "VASP 6.6.1, with our DFT code for the band edges and the permittivity, and pydefect 0.10.1 for the correction", "known_error": "Twenty-nine levels of Ti to Cu, nearly all in tetrahedral semiconductors, were 0.2 eV from measured ones on average, but both in gaps of over 3.5 eV were 0.8 too high; formation energies were 0.5 eV off for Schottky and Frenkel pairs, nearly all in halides, and a like calculation of neutral oxygen vacancies was 0.8 eV off."}, "notes": ["Charges from +1 to −3 were calculated, in a supercell of 48 atoms whose images lie 9.8 Å apart. There, at one mean-value k-point, away from Γ, VASP relaxed 16 defect structures with PBEsol, and then, with r²SCAN, the best at each charge that the defect held. A relaxation stops, often at its first step in the second functional, once it is predicted to gain under 4 meV more in the first or 8 meV in the second, and that gain is counted. One that runs out of steps may have up to 50 meV left. The size correction (after Kumagai and Oba) uses a static permittivity of 5.6 to 10.1 by axis.", "The band edges are HSE06's, by our DFT code, 4.8 eV apart. Aligned by the mean electrostatic potential, HSE06's valence-band top lies 0.40 eV below r²SCAN's, and its conduction-band bottom 0.19 eV above r²SCAN's, whose gap is 4.18 eV with the supercell's settings. These values leave out spin–orbit coupling, which narrows the ground state's gap by 0.08 eV. Unless it is said below, a deep level stays put while those edges move, so its depth changes by that edge's shift.", "Only the nearest neighbours are listed, so longer bonds may be left out.", "The remaining notes are on the crystal's structure and ground state.", "The gap of a halide in r²SCAN is typically 25 to 35% too narrow, by our tests."], "caution": "Some of these results are doubtful; see the notes after them.", "structure": {"cell": {"a": 4.494, "b": 7.7, "c": 8.97, "alpha": 110.45, "beta": 100.04, "gamma": 104.07}, "sites": [["Rb", "2i", 0.0148, 0.189, 0.3504], ["Sb", "2i", 0.314, 0.6608, 0.2078], ["Br", "2i", 0.437, 0.2675, 0.0714], ["F", "2i", 0.2209, 0.2584, 0.6988], ["F", "2i", 0.305, 0.6232, 0.415], ["F", "2i", 0.3962, 0.9446, 0.3189]], "relaxed_in": "r²SCAN", "starting_structure": "a measured one from the Crystallography Open Database"}, "values": {"stable_charges": null, "transition_levels": null, "formation_energy_with_fermi_level_at_valence_band_top_eV": null, "formation_energy_with_fermi_level_in_mid_gap_eV": null}, "ground_state": {"method": "r²SCAN", "program": "our DFT code", "energy_above_hull_meV_per_atom": 0, "magnetic_order": "none"}, "notes_on_the_results": {"notes": ["The defect's levels aren't settled, since at a charge of +1, −2 and −3 the whole cell rearranged. Started from the same rearrangement, the perfect supercell gains nothing that matters in PBEsol, so the rearrangement is the defect's own, and reaches too far for this cell.", "The study goes on without counting those runs of the defect, so none of the numbers below is settled. That leaves no calculated state at a charge of +1, −2 and −3, though one there may be stable. It may lie far lower, so any formation energy below may be far too high, and any charge beyond those that were calculated is a guess. As the Fermi level rises through the gap, the defect's charge goes from 0 to −1. (0/−1) lies 1.00 eV above the valence-band top and 3.78 eV below the conduction-band bottom.", "At a charge of −1, with two unpaired electrons and 88% of the atoms' spin on one Ni, it has 3 F at 1.89 to 1.95 Å and 2 Br at 2.58 to 2.64 Å, where Sb had 3 F at 1.97 Å, and lies 0.6 Å off the site. At a charge of 0, with one unpaired electron and 82% of the atoms' spin on one Ni, it has 3 F at 1.80 to 1.93 Å and 2 Br at 2.36 Å, where Sb had 3 F at 1.97 Å, and lies 0.6 Å off the site.", "Formation energy, not settled: 1.25 eV with the Fermi level in mid-gap (2.64 eV at the valence-band top and −1.14 eV at the conduction-band bottom), under the conditions of growth that favour the defect most, with chemical potentials, counted from the elements at 0 K, of −0.23 eV for Ni and −0.28 eV for Sb, in equilibrium with Br₂ gas at 1000 K and 1 bar and solid RbNiF₃ from the Materials Project. Where the energy is below zero, the defect would form until it had moved the Fermi level.", "At a charge of 0 the defect can capture an electron from the conduction-band bottom, which frees 3.78 eV. Its luminescence isn't settled, since its levels aren't, so these numbers are only for information. The atoms then move, by 5.6 amu^½ Å in mass-weighted distance, and give 1.22 eV to phonons, so the emission peaks at 2.56 eV. Of that relaxation, 0.43 eV is the correction for the cell's size, mostly for the ions' polarisation beyond it. The motion and its forces are only those within the cell. By the forces that set off that motion, the phonons' mean energy is 44 meV, and so the Huang–Rhys factor is 28. That makes the band 0.54 eV wide at half its height in the cold, and 0.65 eV at 300 K. The two states' parabolas cross 1.3 eV up, which is the classical barrier to capture without light. Any error in HSE06's gap passes into these energies.", "At a charge of +1, −2 and −3 at least one starting structure didn't settle, or rearranged the whole cell, and is left out. Where Ni has a partly filled d or f shell, its levels are less sure, since r²SCAN misplaces such a shell.", "These further numbers aren't settled. States at a charge of +1, −2 and −3 aren't counted, since the whole cell rearranged. If they are counted, then by r²SCAN's own states, at +1, 0, −1, −2 and −3, (+1/0) lies 0.61 eV above the valence-band top, (−1/−2) lies 0.97 eV below the conduction-band bottom and (−2/−3) lies 0.40 eV below the conduction-band bottom."]}, "run_times": {"this_property": ["Our DFT code, r²SCAN single point (12 atoms, 45 k-points): 10 s on 4 vCPUs (Intel Xeon).", "Our DFT code, r²SCAN single point (12 atoms, 168 k-points): 9 s on 16 vCPUs (AMD EPYC).", "Our DFT code, HSE06 single point with band energies (12 atoms, 24 k-points, bands at 5 k-points): 96 s on 16 vCPUs (AMD EPYC).", "Our DFT code, r²SCAN single point with band energies (12 atoms, 84 k-points, bands at 4 k-points): 15 s on 4 vCPUs (Intel Xeon).", "Our DFT code, r²SCAN DFPT Γ-point phonons, permittivity and Born charges with their ground state (12 atoms, 45 k-points, further k-points of its own for the field's response): 31 s on 16 vCPUs (AMD EPYC).", "pydefect, finite-size charge corrections, 18 runs: 2 to 3 s each on 4 vCPUs (AMD EPYC), summing to 38 s.", "Its runs, timed or not, include those on the perfect crystal, and any on an element, but not those behind its hull of competing phases."]}}